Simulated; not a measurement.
{"material": "amorphous Zn₃₆In₃₂Sn₃₂ oxide", "family": "amorphous oxide semiconductors", "design": {"base": "In", "second": "Sn", "second_percent": 32, "third": "Zn", "third_percent": 36, "fourth": null, "fourth_percent": 0}, "nominal_atomic_percent": {"In": 12.9, "O": 59.68, "Sn": 12.9, "Zn": 14.52}, "method": "One cell of this glass, which learned potentials quenched from the melt and DFT then relaxed. One cell's values scatter about the glass's. Springs kept the hot anions from pairing. So fast a quench leaves more disorder than a real glass has, and the composition may really crystallise or unmix. VASP then calculated the cells in r²SCAN+rVV10 at one k-point, without spin. A cell counts as relaxed if no force is over 0.15 eV/Å. A learned potential proposes how the ions follow a strain or a field, and directions in which it slides are pinned. That can leave one cell's modulus a fifth too high. The moduli are Voigt's averages, an upper bound. Neighbours are counted within 1.32 times the cation's usual distance to its three nearest anions, and their means are over the cations. The mean bond length averages each kind of bond's median. The formation energy is from the elements' crystals and molecules, whose runs had their own cutoff and k-meshes, with no correction. The electrons' responses are plain r²SCAN's. The spectrum is of independent electrons on a finer mesh, with the empty bands raised by HSE06's shift. Tauc's line is fitted where α is 30,000 to 200,000 per cm, and no gap is given where it ends well below the cells' lowest transitions. The index is at 633 nm, from ε∞ in a finite field, with that spectrum's dispersion.", "check_against_measurements": {"summary": "Against measurements on dense films and bulk glasses of oxides and oxynitrides, this method's mean error, and its root-mean-square error in a change, were: density 1% low and 5% (45 cases); Young's modulus 18% low and 21% (29 cases); index 1% high and 3% (34 cases); dielectric constant κ 3% low and 37% (76 cases); Tauc gap 13% low and 23% (31 cases, and 1 with no value). Over amorphous materials of all sorts, they were 1% high and 2% for 50 bond lengths, and 1% high and 13% for 53 coordination numbers. No formation energy or thermal conductivity was compared.", "properties": {"density": {"bar": "met", "least_change_taken_as_resolved": "12%"}, "Young's modulus": {"bar": "missed, with an error in a change of 21% (23% among films), against a bar of 11% and 64% for predicting no change", "least_change_taken_as_resolved": "26%"}, "refractive index": {"bar": "missed, with an error in a change of 4.1% among films, against a bar of 3.5% and 19% for predicting no change", "least_change_taken_as_resolved": "7%"}, "dielectric constant κ": {"bar": "missed, with an error in a change of 37% (45% among films), against a bar of 15% and 90% for predicting no change", "least_change_taken_as_resolved": "57%"}, "mean bond length": {"bar": "missed, with an error in a change of 2.7% among films, against a bar of 2% and 22% for predicting no change", "least_change_taken_as_resolved": "4%"}, "mean coordination number": {"bar": "missed, with an error in a change of 13% (15% among films), against a bar of 10% and 69% for predicting no change", "least_change_taken_as_resolved": "17%"}}}, "atoms_in_the_cell": {"In": 14, "O": 62, "Sn": 13, "Zn": 15}, "density_g_per_cm3": 6.641, "youngs_modulus_gpa": 122.871, "mean_coordination": 5.405, "mean_bond_length_angstrom": 2.1, "formation_energy_ev_per_atom": -1.718, "bulk_modulus_gpa": 108.51, "shear_modulus_gpa": 46.852, "failures": [], "structure_from_the_learned_potential": {"cubic_cell_side_angstrom": 10.889, "positions_angstrom": {"In": [[9.413, 7.489, 0.513], [6.085, 8.292, 4.405], [1.514, 6.942, 4.355], [10.797, 1.885, 9.002], [8.353, 2.118, 6.847], [8.934, 9.99, 9.198], [1.421, 6.685, 1.004], [3.763, 8.7, 1.731], [7.114, 2.371, 1.674], [0.723, 1.485, 5.092], [8.936, 9.766, 5.996], [3.29, 10.313, 5.235], [7.516, 9.823, 1.705], [5.327, 3.154, 8.814]], "O": [[9.107, 3.192, 8.812], [1.071, 4.607, 0.769], [7.859, 4.12, 6.118], [4.496, 1.673, 7.217], [9.545, 0.788, 10.375], [6.776, 3.353, 10.515], [3.145, 8.266, 4.864], [3.041, 7.61, 10.786], [7.099, 2.569, 3.83], [0.027, 5.477, 6.948], [10.783, 8.131, 4.59], [6.092, 10.043, 3.287], [5.658, 6.768, 10.464], [3.823, 1.99, 10.01], [3.997, 4.57, 7.973], [1.532, 10.715, 9.242], [9.055, 3.216, 1.13], [9.995, 8.755, 7.757], [8.575, 5.311, 3.901], [6.831, 1.668, 8.264], [0.298, 10.773, 1.582], [0.849, 2.015, 0.106], [3.233, 10.709, 1.131], [0.369, 5.055, 4.267], [7.996, 8.161, 5.22], [7.108, 9.535, 8.264], [1.849, 5.806, 8.864], [0.145, 2.461, 3.123], [10.238, 10.78, 4.73], [8.069, 8.848, 10.702], [9.405, 6.253, 9.382], [2.074, 3.122, 5.697], [7.346, 0.429, 5.957], [2.508, 5.663, 2.892], [2.707, 5.945, 5.893], [3.84, 4.664, 10.852], [1.853, 0.061, 3.786], [1.895, 0.313, 6.589], [4.312, 1.066, 4.4], [5.101, 1.757, 1.715], [1.702, 8.254, 7.761], [9.48, 8.909, 2.285], [9.739, 0.505, 7.676], [10.178, 2.735, 6.018], [4.576, 10.484, 9.072], [5.849, 6.228, 5.215], [5.451, 9.341, 0.622], [5.05, 9.582, 6.141], [6.589, 4.927, 8.418], [8.016, 5.761, 0.621], [10.421, 6.381, 1.978], [1.733, 8.332, 2.382], [4.691, 3.965, 4.411], [2.745, 2.885, 2.002], [6.884, 0.581, 0.131], [4.751, 7.167, 2.752], [1.645, 3.025, 8.657], [6.157, 4.634, 2.334], [8.443, 0.771, 2.282], [7.325, 7.631, 2.513], [0.376, 7.892, 10.312], [4.653, 7.331, 8.08]], "Sn": [[6.21, 6.423, 1.442], [2.366, 3.323, 10.7], [6.716, 4.441, 4.404], [9.761, 4.614, 5.496], [0.254, 9.649, 3.228], [4.907, 0.417, 0.078], [8.095, 4.753, 9.702], [0.131, 6.982, 8.409], [5.849, 0.004, 7.452], [2.032, 4.514, 7.2], [10.106, 1.53, 1.482], [1.275, 4.067, 2.764], [3.899, 6.132, 9.511]], "Zn": [[2.117, 8.861, 9.606], [1.558, 0.139, 0.234], [3.322, 7.71, 6.736], [4.512, 3.572, 2.369], [4.027, 5.84, 4.296], [9.218, 4.876, 2.033], [3.942, 2.574, 5.567], [0.689, 9.977, 7.443], [9.044, 7.449, 3.659], [5.841, 6.062, 7.131], [6.114, 8.605, 9.737], [3.302, 1.066, 2.711], [2.993, 0.907, 8.306], [7.902, 1.79, 9.897], [6.31, 0.82, 4.225]]}}, "structure_relaxed_by_dft": {"cubic_cell_side_angstrom": 10.861, "positions_angstrom": {"In": [[9.393, 7.468, 0.527], [6.047, 8.27, 4.411], [1.508, 6.932, 4.343], [10.779, 1.856, 8.963], [8.324, 2.112, 6.818], [8.911, 9.94, 9.18], [1.423, 6.68, 1.001], [3.755, 8.686, 1.766], [7.089, 2.38, 1.668], [0.712, 1.493, 5.075], [8.903, 9.751, 5.991], [3.276, 10.292, 5.222], [7.478, 9.79, 1.69], [5.317, 3.147, 8.81]], "O": [[9.102, 3.174, 8.792], [1.065, 4.605, 0.75], [7.827, 4.111, 6.114], [4.484, 1.67, 7.2], [9.527, 0.762, 10.34], [6.76, 3.332, 10.502], [3.166, 8.249, 4.815], [3.047, 7.598, 10.769], [7.11, 2.566, 3.827], [0.039, 5.484, 6.929], [10.76, 8.129, 4.615], [6.037, 10.006, 3.267], [5.651, 6.721, 10.426], [3.807, 1.975, 9.983], [4.009, 4.574, 7.939], [1.505, 10.705, 9.204], [9.04, 3.221, 1.114], [9.972, 8.711, 7.738], [8.544, 5.307, 3.899], [6.811, 1.66, 8.246], [0.288, 10.745, 1.581], [0.842, 2.011, 0.1], [3.216, 10.673, 1.126], [0.367, 5.048, 4.268], [7.964, 8.153, 5.207], [7.095, 9.507, 8.228], [1.851, 5.781, 8.858], [0.124, 2.463, 3.114], [10.19, 10.774, 4.712], [8.033, 8.8, 10.67], [9.409, 6.214, 9.368], [2.069, 3.122, 5.663], [7.308, 0.43, 5.93], [2.5, 5.653, 2.871], [2.708, 5.943, 5.879], [3.847, 4.636, 10.819], [1.842, 0.068, 3.778], [1.88, 0.319, 6.568], [4.297, 1.062, 4.387], [5.081, 1.746, 1.706], [1.726, 8.23, 7.739], [9.451, 8.891, 2.284], [9.704, 0.49, 7.629], [10.155, 2.744, 6.013], [4.543, 10.437, 9.044], [5.842, 6.214, 5.214], [5.429, 9.291, 0.62], [5.025, 9.541, 6.135], [6.596, 4.9, 8.409], [8.003, 5.746, 0.626], [10.408, 6.362, 1.993], [1.724, 8.317, 2.387], [4.68, 3.954, 4.395], [2.724, 2.879, 1.996], [6.863, 0.556, 0.116], [4.739, 7.129, 2.758], [1.654, 3.01, 8.613], [6.147, 4.613, 2.323], [8.403, 0.769, 2.267], [7.303, 7.615, 2.509], [0.382, 7.894, 10.289], [4.659, 7.333, 8.074]], "Sn": [[6.192, 6.407, 1.436], [2.355, 3.314, 10.666], [6.697, 4.434, 4.396], [9.728, 4.621, 5.496], [0.246, 9.631, 3.231], [4.889, 0.398, 0.076], [8.095, 4.725, 9.697], [0.147, 6.969, 8.397], [5.828, 0.002, 7.433], [2.037, 4.506, 7.17], [10.073, 1.527, 1.471], [1.257, 4.066, 2.749], [3.887, 6.126, 9.493]], "Zn": [[2.148, 8.859, 9.572], [1.546, 0.129, 0.232], [3.354, 7.711, 6.701], [4.49, 3.571, 2.349], [4.02, 5.828, 4.282], [9.191, 4.867, 2.042], [3.942, 2.573, 5.551], [0.687, 9.934, 7.409], [9.018, 7.438, 3.658], [5.81, 6.015, 7.124], [6.084, 8.558, 9.686], [3.286, 1.068, 2.7], [2.968, 0.929, 8.275], [7.89, 1.772, 9.87], [6.288, 0.822, 4.199]]}}, "run_times": ["melt and quench on the learned potential PET-MAD-S 1.6 (with VASP's single points, to correct its pressure), 6 runs (97 to 104 atoms): 2,445 to 5,366 s each on 16 vCPUs (AMD EPYC, Intel Xeon).", "r²SCAN+rVV10 relaxation in VASP, 6 runs (97 to 104 atoms): 732 to 2,545 s each on 16 vCPUs (AMD EPYC, Intel Xeon).", "r²SCAN response to a field in VASP, 4 runs (97 to 104 atoms): 1,521 to 4,859 s each on 16 vCPUs (AMD EPYC, Intel Xeon).", "r²SCAN+rVV10 force constants in VASP, 4 runs (97 to 104 atoms): 1,497 to 2,952 s each on 16 vCPUs (AMD EPYC, Intel Xeon).", "r²SCAN+rVV10 elastic constants in VASP, 6 runs (97 to 104 atoms): 2,502 to 4,932 s each on 16 vCPUs (AMD EPYC, Intel Xeon).", "HSE06 levels in VASP, 4 runs (97 to 104 atoms): 208 to 479 s each on 16 vCPUs (AMD EPYC, Intel Xeon).", "r²SCAN optical spectrum in VASP, 4 runs (97 to 104 atoms): 1,430 to 7,264 s each on 16 vCPUs (AMD EPYC, Intel Xeon)."]}